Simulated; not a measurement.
{"formula": "In2O3", "space_group": "Ia-3", "property": "a dopant's or impurity's charge states, levels and formation energy", "of": {"defect": "Gd on In's site", "site": ["In", "24d", 0.2839, 0, 0.25]}, "series": ["Guests on In's site in In2O3 (Ia-3)", "Gd on In's site in different crystals"], "results": {"r²SCAN": {"method": {"name": "r²SCAN supercell at one k-point, searched from several starting structures in PBEsol, corrected for its size, and set against HSE06's band edges, with the energies of the states that are stable or nearly so from a larger supercell of 160 atoms, with the 4f electrons of Gd held in the core, as many as Gd³⁺ has", "program": "VASP 6.6.1 for the supercells and the alignment of the band edges, and our DFT code for the host's permittivities, gap in HSE06 and competing phases, with our own scripts for the search, the relaxations and the size correction", "known_error": "As it's run here, against 16 measured levels of s and p elements on a site (12 in Si or Ge), this method was 0.09 eV off on average, or 7% of the gap (34% at worst), where guessing mid-gap is 31% off. That passed our mark. It gave no value for 2 more. The tests of the method as it's run here weren't blind: the calculation, and our rules for which values count, were refined after results on those cases had been seen, though nothing was fitted to them. Any level at which the 4f shell of Gd gains or loses an electron is missing, and so is any charge that needs one. Formation energies were checked only for 8 interstitial 3d metals in Si, and were 0.43 eV (16%) from measured ones on average, and mostly too low.", "formation_energies": "They are VASP's, all raised by 0.31 eV, which is our DFT code's difference from it on single points at a charge of 0, each with its own elements. That is because VASP's PAW files here are lighter. The codes' difference can change with the guest's valence and bonds, so at another charge most of that shift may not apply."}, "values": {"host_band_gap_in_HSE06_eV": 2.6, "stable_charges": [0], "further_charges_may_be_stable": true, "transition_levels": [], "formation_energy_with_fermi_level_at_valence_band_top_eV": {"0": 0.49}, "formation_energy_with_fermi_level_in_mid_gap_eV": 0.49, "growth_for_these_energies": {"favours_the_defect": "most", "chemical_potentials_from_elements_at_0_K_eV": {"Gd": -4.81, "In": -0.02}, "in_equilibrium_with": ["solid GdInO₃ from the Materials Project"]}}, "bader_charges": {"method": "Bader's partition of r²SCAN's density in our DFT code, on VASP's structures and spins, in units of e. They are usually much smaller than formal charges.", "by_the_cell's_charge": {"+2": {"guest": 2.16, "atom_that_it_replaces": 1.95, "nearest_neighbours": [{"element": "O", "count": 6, "mean_charge": -1.13, "in_the_perfect_crystal": -1.3}]}, "0": {"guest": 2.19, "atom_that_it_replaces": 1.95, "nearest_neighbours": [{"element": "O", "count": 6, "mean_charge": -1.34, "in_the_perfect_crystal": -1.3}]}}}, "second_code": {"method": "Our DFT code repeated the stable states in r²SCAN as single points on VASP's structures and spins, with its own PAW files and its own energies of the elements. It then searched each for a lower electronic state, with the spin free and the atoms held. The structures, the band edges, any change in a larger supercell and any hydrogen-like estimate are taken from the first calculation, so those aren't checked. For a localised carrier only the closed shell at its structure was repeated, since its energy is taken from that.", "formation_energy_from_the_elements_in_mid_gap": {"VASP_eV": -4.6, "dft_eV": -4.29, "difference_as_percent": 6.7}, "search_by_charge": {"+2": "It found no state more than 0.05 eV lower.", "0": "It found no state more than 0.05 eV lower."}}}, "HSE06": {"method": {"name": "HSE06 supercell at one k-point, with the atoms relaxed from where r²SCAN left them after a search in PBEsol, and corrected for its size, with r²SCAN's changes of energy in a larger supercell of 160 atoms, with the 4f electrons of Gd held in the core, as many as Gd³⁺ has", "program": "Our DFT code, after the semilocal runs in VASP 6.6.1, with our own scripts for the search, the relaxations and the size correction", "known_error": "As it's run here, against 18 measured levels of s and p elements on a site (13 in Si or Ge), this method was 0.08 eV off on average, or 9% of the gap (36% at worst), and mostly too high, where guessing mid-gap is 32% off. That passed our mark. The tests of the method as it's run here weren't blind: the calculation, and our rules for which values count, were refined after results on those cases had been seen, though nothing was fitted to them. Any level at which the 4f shell of Gd gains or loses an electron is missing, and so is any charge that needs one."}, "values": {"host_band_gap_eV": 2.61, "stable_charges": [0], "further_charges_may_be_stable": true, "transition_levels": []}}, "DD-RSH-CAM": {"method": {"name": "DD-RSH-CAM supercell at one k-point, with the atoms relaxed from where r²SCAN left them after a search in PBEsol, and corrected for its size, with r²SCAN's changes of energy in a larger supercell of 160 atoms, with the 4f electrons of Gd held in the core, as many as Gd³⁺ has", "program": "Our DFT code, after the semilocal runs in VASP 6.6.1, with our own scripts for the search, the relaxations and the size correction", "known_error": "As it's run here, against 16 measured levels of s and p elements on a site (13 in Si or Ge), this method was 0.10 eV off on average, or 10% of the gap (42% at worst), and mostly too high, where guessing mid-gap is 31% off. That passed our mark. It gave no value for 2 more. The tests of the method as it's run here weren't blind: the calculation, and our rules for which values count, were refined after results on those cases had been seen, though nothing was fitted to them. Any level at which the 4f shell of Gd gains or loses an electron is missing, and so is any charge that needs one."}, "values": {"host_band_gap_eV": 3.68, "stable_charges": [0], "further_charges_may_be_stable": true, "transition_levels": []}}}, "agreement": "The functionals r²SCAN, HSE06 and DD-RSH-CAM agree that this defect stays neutral, with no donor or acceptor level. Further charges may be stable in each. These results aren't independent: the hybrids start from r²SCAN's structures and spins, or from each other's, and try no other charge, and r²SCAN takes HSE06's band edges.", "formation_energy_from_the_elements_in_mid_gap": {"about": "The guest comes from its element at 0 K, and any atom that it replaces returns to its own, so no compound limits their chemical potentials. The Fermi level is in the middle of HSE06's gap, and each method has its own lowest charge there. The elements have r²SCAN's structures and magnetic orders in each method, but for weak moments and moves worth under 0.05 eV, and any change that r²SCAN found in a larger supercell is added in each. Unless it's noted otherwise, the r²SCAN and rev-vdW-DF2 values are VASP's, shifted by our DFT code's difference from it on single points in r²SCAN. The HSE06 value comes from the same code and supercells as its levels, with no dispersion forces. The rev-vdW-DF2 value comes from single points in VASP on r²SCAN's structures and spins, at each charge within 0.5 eV of the lowest in r²SCAN. HSE06's and rev-vdW-DF2's formation energies haven't been checked against measurements. The shift of VASP's values is 0.31 eV upwards. The 4f electrons of Gd are held in the core, in the metal too, which may move all these values alike by some tenths of an eV.", "r²SCAN": {"program": "VASP, shifted towards our DFT code", "charge": 0, "energy_eV": -4.29}, "HSE06": {"program": "our DFT code", "charge": 0, "energy_eV": -4.5, "by_charge_with_fermi_level_at_valence_band_top_eV": {"0": -4.5}}, "rev-vdW-DF2": {"program": "VASP, shifted towards our DFT code", "charge": 0, "energy_eV": -4.2}, "agreement": {"on_the_sign": "they agree", "spread_eV": 0.3, "spread_as_percent_of_the_mean_size": 7}}, "explaining_quantities": {"about": "These are for the first supercell, and the charges that came out stable, except those whose energy is only an estimate. Each functional relaxes from the last one's structure, and stops once it's predicted to gain under 8 meV more (16 in r²SCAN, after its first step), so distances may be a few hundredths of an Å off its own minimum, or still the last one's. One k-point can split bonds that should be equal, by as much as 6% for a soft centre in a narrow gap, and so a splitting of that size doesn't show a real distortion. A guest's move off its site may be false too. Orbitals are Kohn–Sham ones at the supercell's one k-point, which misses the band edges, and count from that functional's own valence-band top with no correction for the cell's charge, so they aren't transition levels. The nearest atoms needn't all be bonded.", "host_band_edges_on_r²SCAN's_structure_with_the_mean_potentials_aligned": {"r²SCAN": {"valence_band_top_eV": 0.0, "conduction_band_bottom_eV": 1.66}, "HSE06": {"valence_band_top_eV": -0.75, "conduction_band_bottom_eV": 1.85}}, "host_static_permittivity_in_r²SCAN_principal_values": [10.5, 10.5, 10.5], "r²SCAN": {"moments_and_shares": "within VASP's atomic spheres", "nearest_atoms_of_the_replaced_atom_Å": {"O": [2.14, 2.14, 2.21, 2.21, 2.23, 2.23]}, "by_charge": {"+2": {"is_settled": false, "nearest_atoms_Å": {"O": [2.23, 2.23, 2.24, 2.24, 2.26, 2.26]}, "guest_off_its_site_Å": 0.2, "largest_move_of_a_host_atom_Å": 0.82, "the_cell's_moment_μB": 0, "highest_filled_orbital": {"eV": -0.07, "percent_on_the_guest": 0}, "lowest_empty_orbital": {"eV": 2.4, "percent_on_the_guest": 1}}, "+1": {"is_settled": false, "nearest_atoms_Å": {"O": [2.17, 2.2, 2.25, 2.25, 2.32, 2.48]}, "guest_off_its_site_Å": 0.03, "largest_move_of_a_host_atom_Å": 0.24, "percent_of_the_trapped_carrier_on_the_guest": 4}, "0": {"nearest_atoms_Å": {"O": [2.23, 2.23, 2.27, 2.27, 2.34, 2.34]}, "guest_off_its_site_Å": 0.01, "largest_move_of_a_host_atom_Å": 0.11, "the_cell's_moment_μB": 0, "highest_filled_orbital": {"eV": -0.02, "percent_on_the_guest": 0}, "lowest_empty_orbital": {"eV": 2.66, "percent_on_the_guest": 1}}}}, "HSE06": {"moments_and_shares": "Hirshfeld's and Voronoi's, in our DFT code", "nearest_atoms_of_the_replaced_atom_Å": {"O": [2.14, 2.14, 2.2, 2.21, 2.22, 2.23]}, "by_charge": {"+2": {"is_settled": false, "nearest_atoms_Å": {"O": [2.23, 2.23, 2.25, 2.25, 2.26, 2.26]}, "guest_off_its_site_Å": 0.2, "largest_move_of_a_host_atom_Å": 0.84, "the_cell's_moment_μB": 0, "highest_filled_orbital": {"eV": -0.07, "percent_on_the_guest": 0}, "lowest_empty_orbital": {"eV": 3.41, "percent_on_the_guest": 0}}, "0": {"nearest_atoms_Å": {"O": [2.23, 2.23, 2.28, 2.28, 2.34, 2.34]}, "guest_off_its_site_Å": 0.01, "largest_move_of_a_host_atom_Å": 0.11, "the_cell's_moment_μB": 0, "highest_filled_orbital": {"eV": -0.02, "percent_on_the_guest": 0}, "lowest_empty_orbital": {"eV": 3.61, "percent_on_the_guest": 0}}}}, "DD-RSH-CAM": {"moments_and_shares": "Hirshfeld's and Voronoi's, in our DFT code", "nearest_atoms_of_the_replaced_atom_Å": {"O": [2.14, 2.14, 2.21, 2.21, 2.22, 2.22]}, "by_charge": {"+2": {"is_settled": false, "nearest_atoms_Å": {"O": [2.23, 2.23, 2.25, 2.25, 2.27, 2.27]}, "guest_off_its_site_Å": 0.18, "largest_move_of_a_host_atom_Å": 0.87, "the_cell's_moment_μB": 0, "highest_filled_orbital": {"eV": -0.07, "percent_on_the_guest": 0}, "lowest_empty_orbital": {"eV": 4.52, "percent_on_the_guest": 0}}, "0": {"nearest_atoms_Å": {"O": [2.24, 2.24, 2.3, 2.3, 2.34, 2.34]}, "guest_off_its_site_Å": 0.02, "largest_move_of_a_host_atom_Å": 0.12, "the_cell's_moment_μB": 0, "highest_filled_orbital": {"eV": -0.02, "percent_on_the_guest": 0}, "lowest_empty_orbital": {"eV": 4.71, "percent_on_the_guest": 0}}}}}, "structure": {"host": {"relaxed_in": "r²SCAN", "relaxed_by": "our DFT code", "cell": {"a": 10.157}, "sites": [["In", "8a", 0, 0, 0], ["In", "24d", 0.2839, 0, 0.25], ["O", "48e", 0.0954, 0.1401, 0.6322]], "starting_structure": "a measured one from the Crystallography Open Database"}, "defect_in_r²SCAN": {"supercell_vectors_Å": [[0.0, 0.0, -10.157], [0.0, 10.157, 0.0], [10.157, 0.0, 0.0]], "the_16_nearest_atoms_from_the_guest_by_charge_Å": {"+2, not settled": [["O", 0.96, -1.54, -1.29], ["O", 0.96, 1.54, 1.29], ["O", 0.62, -1.38, 1.65], ["O", 0.62, 1.38, -1.65], ["O", -2.12, -0.53, -0.56], ["O", -2.13, 0.51, 0.56], ["In", 2.0, 0.01, 2.59], ["In", 2.01, -0.02, -2.59], ["In", 2.0, 2.58, -0.35], ["In", 1.99, -2.59, 0.34], ["In", -0.49, 2.3, 2.67], ["In", -0.49, -2.3, -2.67], ["O", 3.28, 0.95, -1.11], ["O", 3.27, -0.96, 1.1], ["In", -0.54, 2.9, -2.57], ["In", -0.54, -2.91, 2.57]], "+1, not settled": [["O", -1.57, -1.0, -1.11], ["O", -1.53, 1.02, 1.2], ["O", 0.83, 1.35, -1.59], ["O", 0.83, -1.33, 1.62], ["O", 1.26, -1.51, -1.23], ["O", 1.36, 1.61, 1.31], ["In", 2.23, -0.04, -2.54], ["In", -0.34, -2.23, -2.55], ["In", 2.23, 2.55, -0.43], ["In", 2.22, -2.57, 0.35], ["In", 2.24, -0.03, 2.61], ["In", -0.38, 2.25, 2.64], ["O", 3.55, 0.95, -1.1], ["In", -2.89, -0.03, -2.53], ["In", -0.33, 2.89, -2.53], ["O", 3.55, -1.0, 1.14]], "0": [["O", -1.61, -1.01, -1.16], ["O", -1.61, 1.01, 1.16], ["O", 0.83, -1.37, 1.61], ["O", 0.83, 1.37, -1.61], ["O", 1.26, -1.51, -1.26], ["O", 1.26, 1.51, 1.26], ["In", 2.21, 0.02, 2.55], ["In", 2.21, -0.02, -2.56], ["In", 2.22, -2.56, 0.34], ["In", 2.22, 2.56, -0.34], ["In", -0.35, -2.22, -2.57], ["In", -0.35, 2.22, 2.57], ["O", 3.53, -0.96, 1.11], ["O", 3.53, 0.96, -1.11], ["In", -0.33, -2.89, 2.55], ["In", -0.33, 2.89, -2.55]]}}}, "notes": {"on all the methods": ["Charges from +2 to −2 were calculated, in a supercell of 80 atoms whose images lie 10.2 Å apart. There, at one mean-value k-point, away from Γ, VASP relaxed 61 defect structures with PBEsol, and then, with r²SCAN, the best at each charge that the defect held. A relaxation stops, often at its first step in the second functional, once it is predicted to gain under 4 meV more in the first or 8 meV in the second (16 after its first step), and that gain is counted. One that runs out of steps may have up to 50 meV left. The size correction (after Kumagai and Oba) uses a static permittivity of 10.5. Of the structures in PBEsol, 16 began from random distortions on the reported site, at charges of +2 and 0, and eleven of these came to no usable end. Where PBEsol left other forms near the best there, the lowest few were relaxed in r²SCAN too. That stage found no clearly lower state that is counted. Each of two sites of In had its own search through the charges. The numbers here are for the site In2, on which the defect costs least in r²SCAN, to within 0.1 eV, in mid-gap.", "The 4f electrons of Gd are held in the core, so any band edge, level or trapping that they would bring is left out.", "The levels on the other site are only for information, and are from r²SCAN's energies in the first supercell, counted from HSE06's valence-band top. On In1 it costs 0.12 eV more in mid-gap, and has (+1/0) at 0.37 eV.", "An electron that might trap itself beside it wasn't sought.", "This Gd has no valence electron left to give once the defect's charge is 0, so at +2 the further holes are on the host's atoms.", "Only the nearest neighbours are listed, so longer bonds may be left out.", "An element's sites are numbered in the order in which the structure lists them.", "Every value leaves out spin–orbit coupling, which in r²SCAN hardly changes the host's gap.", "The host was relaxed with its symmetry kept. On a coarser k-mesh that both codes took, VASP's gap with the supercell's PAW files differs from our DFT code's in HSE06 by +0.003 eV (+0.1%), and in DD-RSH-CAM by −0.003 eV (−0.1%).", "DD-RSH-CAM's share of exact exchange comes from the electronic permittivity in r²SCAN, and wasn't made self-consistent. Fitted to the screening in the random-phase approximation on r²SCAN's bands, its inverse range is 1.40 Å⁻¹.", "The search can still miss a lower structure. In 91 settled defects of a random sample, twelve further random starting structures at each charge that they held lowered the least energy at some Fermi level by over 0.1 eV in 11, in r²SCAN's first supercell. The median of those falls was 0.4 eV (17% of the gap), and the largest 1.9 eV. Counting unstable charges too, 27 of 424 states fell by over 0.1 eV. This record's values include no such further random structures.", "To scale any error here, 0.1 eV is 3.8% of this crystal's gap in HSE06. The tests and other runs of ours that the methods' notes cite mostly used earlier builds of the programs."], "on r²SCAN": ["Aligned by the mean electrostatic potential, HSE06's valence-band top lies 0.75 eV below r²SCAN's, and its conduction-band bottom 0.19 eV above r²SCAN's, whose gap is 1.66 eV with the supercell's settings. Unless it is said below, a deep level stays put while those edges move, so its depth changes by that edge's shift.", "With r²SCAN, VASP also relaxed the states that are stable or nearly so in a larger supercell, of 160 atoms whose images lie 14.4 Å apart, and corrected them likewise. That changed their energies by +0.03 eV at +2, +0.05 eV at +1 with the hole trapped, −0.01 eV at +1 with the hole trapped in another way and 0.00 eV at 0. The results include those changes, while the structures and the relaxation that follows a capture are the first cell's. Any other charge takes the change of the nearest one that was repeated without a trapped carrier. Counting from the valence-band top, the first cell alone gave (+2/+1) at 0.32 eV; (+1/0) at 0.41 eV. Not all of that is settled.", "At a charge of 0, it has 6 O at 2.23 to 2.34 Å, where In had 6 O at 2.14 to 2.23 Å. At a charge of +2, it has 6 O at 2.23 to 2.26 Å, where In had 6 O at 2.14 to 2.23 Å, and 2 O atoms have moved 0.8 Å off their sites, and two O have formed a bond of 1.53 Å. At a charge of +1 the defect has the localised hole. It is shared by two O, which close from 2.90 to 2.61 Å and hold 37% of its orbital each.", "The following capture's numbers are only for information, and aren't settled, since the energy of one of its two charges isn't. At a charge of +1 the defect can capture an electron from the conduction-band bottom, which frees 2.20 eV. The atoms then move, by 2.4 amu^½ Å in mass-weighted distance, and give 0.90 eV to phonons, so the emission peaks at 1.30 eV. Of that relaxation, 0.23 eV is the correction for the cell's size, mostly for the ions' polarisation beyond it. The motion and its forces are only those within the cell. By the forces that set off that motion, the phonons' mean energy is 48 meV, and so the Huang–Rhys factor is 19. That makes the band 0.49 eV wide at half its height in the cold, and 0.57 eV at 300 K. The two states' parabolas cross 0.47 eV up, which is the classical barrier to capture without light. Any error in HSE06's gap passes into these energies.", "At a charge of +2, some of the holes are in a bond between the host's own O atoms. In r²SCAN the lowest such bond that we found in the perfect crystal, calculated likewise, has its own level (+2/0) 0.33 eV above the valence-band top. The defect's state in r²SCAN lies only 0.05 eV lower than it would with such holes in such bonds far away, so they are taken as the host's, and that method counts no charge from +2 up. A hole traps itself beside it by 0.40 eV, and in the perfect crystal by 0.34 eV, so the defect hardly binds it, and the energy and levels at a charge of +1 aren't counted. Whether a charge more positive than 0 is stable isn't known, since that turns on an energy that this method can't give.", "These numbers aren't settled, and are only for information. With the Fermi level at the valence-band top, the formation energy came out at −0.21 eV at a charge of +2 and 0.09 eV at +1. A localised carrier's energy is from an orbital of the distorted cell without it, and moves with its band edge from r²SCAN to HSE06. Counted from the valence-band top, the runs put the level (+2/+1) at 0.30 eV and the level (+1/0) at 0.40 eV.", "O₂ is taken as no richer than at 1000 K and 1 bar, and all else is at 0 K.", "HSE06 often makes so wide a gap too narrow, by a few tenths of an eV or, in the widest, by over 2 eV, so levels may lie further from one edge or both than is given, and one just inside the true gap may be missed. The edges' error also passes into the formation energies of charged states, and of those with a shallow or localised carrier.", "The chemical potentials rest on energies at 0 K in r²SCAN, by our DFT code, of the elements, the host and any competing phases, each relaxed within its symmetry and searched for lower magnetic states in small cells. Those phases were picked from lists of known and predicted crystals by earlier calculations and learned potentials' estimates, so one may have been missed. Unmeasured cells that seem to be only the host with a little of the guest weren't counted.", "The formation energy depends only on the difference between the two chemical potentials, and other pairs may give the same.", "In our DFT code's runs too the 4f electrons of Gd were held in the core, which can put a potential that is counted from the metal some tenths of an eV off.", "Between the charges +2 and 0 this Gd's Bader charge changes by only 0.03 e, so the carriers that make that difference probably lie mostly on the host's atoms."], "on HSE06": ["Our DFT code then relaxed the perfect cell and three of the defect's structures in HSE06, on the same lattice. The perfect cell's atoms hardly moved. The valence-band top and the gap of 2.61 eV are HSE06's by our DFT code for the crystal's own cell, whose atoms were relaxed likewise, but on a k-mesh and with its symmetry kept. That hardly changed the gap.", "The study in r²SCAN has these doubts. At a charge of +2, some of the holes are in a bond between the host's own O atoms. In r²SCAN the lowest such bond that we found in the perfect crystal, calculated likewise, has its own level (+2/0) 0.33 eV above the valence-band top. The defect's state in r²SCAN lies only 0.05 eV lower than it would with such holes in such bonds far away, so they are taken as the host's, and that method counts no charge from +2 up. A hole traps itself beside it by 0.40 eV, and in the perfect crystal by 0.34 eV, so the defect hardly binds it, and the energy and levels at a charge of +1 aren't counted. Whether a charge more positive than 0 is stable isn't known, since that turns on an energy that this method can't give. The hybrid started only from its structures, so a level beside a charge of +1 isn't settled here either.", "At a charge of +2, some of the holes are in a bond between the host's own O atoms. In HSE06 the lowest such bond that we found in the perfect crystal, calculated likewise, has its own level (+2/0) 0.43 eV above the valence-band top. The defect's state in HSE06 lies about as low as it would with such holes in such bonds far away, so they are taken as the host's, and that method counts no charge from +2 up. Whether a charge more positive than 0 is stable isn't known.", "At each structure's end our DFT code searched for a lower electronic state, with the net spin free. The atoms were held in that search, so it can miss a state that is lower only once they have moved. For the states that count it found none more than 0.03 eV lower.", "With r²SCAN, VASP also relaxed the states that are stable or nearly so in a larger supercell, of 160 atoms whose images lie 14.4 Å apart, and corrected them likewise. That changed their energies by +0.03 eV at +2, −0.01 eV at +1 and 0.00 eV at 0. HSE06 wasn't run in that cell, and its energies at those charges are given the same changes. Any other charge takes the change of the nearest one that was repeated without a trapped carrier. Where its own hole is spread and not trapped, that state takes the change of the one without it.", "As the Fermi level rises through the gap, the defect's charge seems to go from +2 to 0. (+2/0) isn't settled, and came out 0.43 eV above the valence-band top and 2.17 eV below the conduction-band bottom. It takes more than one electron at once (negative U), and there the charge +1 lies 0.24 eV higher. No negative state was found to be stable in the gap.", "Counting from the valence-band top, the study from r²SCAN's energies, in the same gap, has (+2/+1) at 0.30 eV; (+1/0) at 0.40 eV. That study's energy at a charge of +1 isn't plain r²SCAN's, whose self-interaction tends to spread a carrier. The trapped hole's energy is taken from its orbital, as calculated in the same structure without that carrier. Not all of that study's levels are settled.", "At a charge of 0, it has 6 O at 2.23 to 2.34 Å, where In had 6 O at 2.14 to 2.23 Å. At a charge of +2, it has 6 O at 2.23 to 2.26 Å, where In had 6 O at 2.14 to 2.23 Å, and 2 O atoms have moved 0.8 Å off their sites, and two O have formed a bond of 1.48 Å.", "The defect's own relaxation in HSE06 gained 0.06 eV at +2, 0.04 eV at +1 and 0.01 eV at 0. With self-interaction taken out, the study in r²SCAN traps a hole 0.40 eV from the valence-band top, at a charge of +1. Methods can differ by half an eV or more on such a carrier, even on one structure.", "The following capture's numbers are only for information, and aren't settled, since one of its two states isn't counted as stable. At a charge of +2 the defect can capture an electron from the conduction-band bottom, which frees 1.93 eV. Its luminescence isn't settled, since with the atoms held the charge of +1 didn't stay on the defect, so these numbers are only for information. The atoms then move, by 7.6 amu^½ Å in mass-weighted distance, and give 2.38 eV to phonons, which is more than that, so it gives off no light. Of that relaxation, 0.26 eV is the correction for the cell's size, mostly for the ions' polarisation beyond it. The motion and its forces are only those within the cell. By the forces that set off that motion, the phonons' mean energy is 4 meV, and so the Huang–Rhys factor is 580. The two states' parabolas cross 0.02 eV up, which is the classical barrier to capture without light. Any error in HSE06's gap passes into these energies. This capture is at the level (+2/+1), 0.67 eV above the valence-band top and 1.93 eV below the conduction-band bottom. That isn't among the levels above, since the state at a charge of +1 misses being stable by 0.24 eV where it comes nearest. In that state, with one unpaired electron and 83% of the atoms' spin on two O, it has 6 O at 2.20 to 2.48 Å, where In had 6 O at 2.14 to 2.23 Å.", "HSE06 often makes so wide a gap too narrow, by a few tenths of an eV or, in the widest, by over 2 eV, so levels may lie further from one edge or both than is given, and one just inside the true gap may be missed."], "on DD-RSH-CAM": ["Our DFT code then relaxed the perfect cell and three of the defect's structures in DD-RSH-CAM, on the same lattice. The perfect cell's atoms moved by up to 0.01 Å, which gained 0.03 eV, and the defect's structures were given the same moves beforehand. The valence-band top and the gap of 3.68 eV are DD-RSH-CAM's by our DFT code for the crystal's own cell, whose atoms were relaxed likewise, but on a k-mesh and with its symmetry kept. That hardly changed the gap. DD-RSH-CAM's share of exact exchange falls from 100% at short range to 23% at long range, which is the inverse of the crystal's electronic permittivity, and is half way between at 0.3 Å.", "The study in r²SCAN has these doubts. At a charge of +2, some of the holes are in a bond between the host's own O atoms. In r²SCAN the lowest such bond that we found in the perfect crystal, calculated likewise, has its own level (+2/0) 0.33 eV above the valence-band top. The defect's state in r²SCAN lies only 0.05 eV lower than it would with such holes in such bonds far away, so they are taken as the host's, and that method counts no charge from +2 up. A hole traps itself beside it by 0.40 eV, and in the perfect crystal by 0.34 eV, so the defect hardly binds it, and the energy and levels at a charge of +1 aren't counted. Whether a charge more positive than 0 is stable isn't known, since that turns on an energy that this method can't give. The hybrid started only from its structures, so a level beside a charge of +1 isn't settled here either.", "At a charge of +2, some of the holes are in a bond between the host's own O atoms. In DD-RSH-CAM the lowest such bond that we found in the perfect crystal, calculated likewise, has its own level (+2/0) 1.29 eV above the valence-band top. The defect's state in DD-RSH-CAM lies 0.06 eV higher than it would with such holes in such bonds far away, so they are taken as the host's, and that method counts no charge from +2 up. Whether a charge more positive than 0 is stable isn't known.", "At each structure's end our DFT code searched for a lower electronic state, with the net spin free. The atoms were held in that search, so it can miss a state that is lower only once they have moved. For the states that count it found none more than 0.03 eV lower.", "With r²SCAN, VASP also relaxed the states that are stable or nearly so in a larger supercell, of 160 atoms whose images lie 14.4 Å apart, and corrected them likewise. That changed their energies by +0.03 eV at +2, −0.01 eV at +1 and 0.00 eV at 0. DD-RSH-CAM wasn't run in that cell, and its energies at those charges are given the same changes. Any other charge takes the change of the nearest one that was repeated without a trapped carrier. Where its own hole is spread and not trapped, that state takes the change of the one without it.", "As the Fermi level rises through the gap, the defect's charge seems to go from +2 to 0. (+2/0) isn't settled, and came out 1.26 eV above the valence-band top and 2.42 eV below the conduction-band bottom. It takes more than one electron at once, but there the charge +1 lies 0.04 eV higher, so near that a negative U isn't shown. No negative state was found to be stable in the gap.", "Counting from the valence-band top, the study from r²SCAN's energies, in HSE06's gap of 2.6 eV, has (+2/+1) at 0.30 eV; (+1/0) at 0.40 eV. That puts (+2/+1) 2.30 eV and (+1/0) 2.20 eV below HSE06's conduction-band bottom. That study's energy at a charge of +1 isn't plain r²SCAN's, whose self-interaction tends to spread a carrier. The trapped hole's energy is taken from its orbital, as calculated in the same structure without that carrier. Not all of that study's levels are settled.", "At a charge of 0, it has 6 O at 2.24 to 2.34 Å, where In had 6 O at 2.14 to 2.22 Å. At a charge of +2, it has 6 O at 2.23 to 2.27 Å, where In had 6 O at 2.14 to 2.22 Å, and 2 O atoms have moved 0.9 Å off their sites, and two O have formed a bond of 1.45 Å.", "The defect's own relaxation in DD-RSH-CAM gained 0.13 eV at +2, 0.24 eV at +1 and 0.02 eV at 0. With self-interaction taken out, the study in r²SCAN traps a hole 0.40 eV from the valence-band top, at a charge of +1. Methods can differ by half an eV or more on such a carrier, even on one structure.", "The following capture's numbers are only for information, and aren't settled, since one of its two states isn't counted as stable. At a charge of +2 the defect can capture an electron from the conduction-band bottom, which frees 2.38 eV. Its luminescence isn't settled, since with the atoms held the charge of +1 didn't stay on the defect, so these numbers are only for information. The atoms then move, by 8.1 amu^½ Å in mass-weighted distance, and give 2.58 eV to phonons, which is more than that, so it gives off no light. Of that relaxation, 0.28 eV is the correction for the cell's size, mostly for the ions' polarisation beyond it. The motion and its forces are only those within the cell. By the forces that set off that motion, the phonons' mean energy is 3 meV, and so the Huang–Rhys factor is 786. The two states' parabolas cross 0.00 eV up, which is the classical barrier to capture without light. Any error in DD-RSH-CAM's gap passes into these energies. This capture is at the level (+2/+1), 1.30 eV above the valence-band top and 2.38 eV below the conduction-band bottom. That isn't among the levels above, since the state at a charge of +1 misses being stable by 0.04 eV where it comes nearest. In that state, with one unpaired electron and 80% of the atoms' spin on one O, it has 6 O at 2.23 to 2.38 Å, where In had 6 O at 2.14 to 2.22 Å.", "In our tests on oxides of Zn, Cd or main-group metals, DD-RSH-CAM's gap was usually wider than the measured one, in nine of them by 0.7 eV on average. So this gap may be too wide, and levels may lie nearer one edge or both than is given."]}, "run_times": ["HSE06 single point, with a search for lower states, in our DFT code (80 atoms): 14 s on one H100.", "HSE06 relaxation, with a search for lower states, in our DFT code (80 atoms): 13 s on one H200.", "HSE06 band edges of the host in our DFT code (40 atoms): 54 s on 16 vCPUs (AMD EPYC).", "HSE06 relaxation of the host's own cell in our DFT code (40 atoms): 105 s on 8 vCPUs (AMD EPYC).", "HSE06 band edges of the host in our DFT code (40 atoms): 225 s on 8 vCPUs (Intel Xeon).", "HSE06 relaxation, with a search for lower states, in our DFT code, 4 runs (80 atoms): 381 to 1,079 s each on 8 vCPUs (AMD EPYC).", "DD-RSH-CAM single point, with a search for lower states, in our DFT code, 2 runs (80 atoms): 454 to 958 s each on 8 vCPUs (AMD EPYC).", "DD-RSH-CAM relaxation, with a search for lower states, in our DFT code, 4 runs (80 atoms): 398 to 1,477 s each on 8 vCPUs (AMD EPYC, Intel Xeon).", "DD-RSH-CAM band edges of the host in our DFT code (40 atoms): 102 s on 16 vCPUs (AMD EPYC).", "DD-RSH-CAM relaxation of the host's own cell in our DFT code (40 atoms): 226 s on 8 vCPUs (Intel Xeon).", "DD-RSH-CAM band edges of the host in our DFT code (40 atoms): 318 s on 8 vCPUs (AMD EPYC).", "DD-RSH-CAM relaxation, with a search for lower states, in our DFT code (80 atoms): 54 s on one H100.", "HSE06 single point, with a search for lower states, in our DFT code (80 atoms): 541 s on 8 vCPUs (AMD EPYC).", "HSE06 single point of a reference in our DFT code, 2 runs (1 to 2 atoms): 26 to 27 s each on 8 vCPUs (AMD EPYC).", "r²SCAN single point, with a search for lower states, in our DFT code, 4 runs (80 atoms): 40 to 61 s each on 8 vCPUs (AMD EPYC).", "r²SCAN single point of a reference in our DFT code, 2 runs (1 to 2 atoms): 4 to 6 s each on 8 vCPUs (AMD EPYC)."]}